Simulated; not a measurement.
{"series": "Ions by the loss of L from HfCl4L (L neutral), in the gas", "what_changes": "the ligand L", "about": "These values are gathered from the members' own records, and the series may have further members that aren't given here. A pair of members is compared in the methods that have both. The methods disagree on it if two put it in opposite orders, each by more than any stated margin, and it's otherwise too close to tell if one is within that margin. Signs are counted likewise. A percentage is null where the mean size is within the margin. Agreement between methods doesn't show that they're right.", "quantities": [{"quantity": "the threshold at 0 K of dissociative ionisation, in eV", "methods_and_checks": ["A threshold is the least energy that an electron has to bring for the parts at rest, with no barrier or resonance calculated, and a negative one means that the step gives out energy. Single points in PySCF, in a triple-zeta basis with diffuse functions (quadruple zeta for CCSD(T)), on ωB97X-D3(BJ) structures, with a shared spin–orbit shift and, unless the value is vertical, zero-point energy. A member may never have been made. Each ion has the lowest form that any start reached. Other isomers weren't searched for, and may lie lower. The check that follows covers only the members that are marked as within it. On 16 measured thresholds of dissociative ionisation (of halomethanes, three hydrides and three carbonyls), ωB97M-V is off by a mean of 0.25 eV (2.1%), which passes the limit of 3% that was set beforehand, as do its trends."], "members": [{"member": "e⁻ + HfCl4(C2H4) → HfCl4⁺ + C2H4 + 2 e⁻ (L = C2H4, ethylene)", "ωB97M-V": 11.62, "PBE0-D3(BJ)": 11.44, "r²SCAN-D4": 11.37, "B2GP-PLYP-D3(BJ)": 11.65, "CCSD(T)": 11.68}, {"member": "e⁻ + HfCl4(CO) → HfCl4⁺ + CO + 2 e⁻ (L = CO, carbonyl)", "ωB97M-V": 11.64, "PBE0-D3(BJ)": 11.51, "r²SCAN-D4": 11.48, "B2GP-PLYP-D3(BJ)": 11.7, "CCSD(T)": 11.73}, {"member": "e⁻ + HfCl4(PH3) → HfCl4⁺ + PH3 + 2 e⁻ (L = PH3, phosphine)", "ωB97M-V": 11.79, "PBE0-D3(BJ)": 11.68, "r²SCAN-D4": 11.59, "B2GP-PLYP-D3(BJ)": 11.93, "CCSD(T)": 11.9}, {"member": "e⁻ + HfCl4(PMe3) → HfCl4⁺ + PMe3 + 2 e⁻ (L = PMe3, trimethylphosphine)", "ωB97M-V": 12.46, "PBE0-D3(BJ)": 12.36, "r²SCAN-D4": 12.24, "B2GP-PLYP-D3(BJ)": 12.62}, {"member": "e⁻ + HfCl4(AsH3) → HfCl4⁺ + AsH3 + 2 e⁻ (L = AsH3, arsine)", "ωB97M-V": 11.69, "PBE0-D3(BJ)": 11.56, "r²SCAN-D4": 11.45, "B2GP-PLYP-D3(BJ)": 11.85, "CCSD(T)": 11.78}, {"member": "e⁻ + HfCl4(NH3) → HfCl4⁺ + NH3 + 2 e⁻ (L = NH3, ammine)", "ωB97M-V": 12.4, "PBE0-D3(BJ)": 12.18, "r²SCAN-D4": 12.14, "B2GP-PLYP-D3(BJ)": 12.41, "CCSD(T)": 12.48}, {"member": "e⁻ + HfCl4(NHMe2) → HfCl4⁺ + HNMe2 + 2 e⁻ (L = NHMe2, dimethylamine)", "ωB97M-V": 12.57, "PBE0-D3(BJ)": 12.33, "r²SCAN-D4": 12.27, "B2GP-PLYP-D3(BJ)": 12.63}, {"member": "e⁻ + HfCl4(NMe3) → HfCl4⁺ + NMe3 + 2 e⁻ (L = NMe3, trimethylamine)", "ωB97M-V": 12.52, "PBE0-D3(BJ)": 12.25, "r²SCAN-D4": 12.19, "B2GP-PLYP-D3(BJ)": 12.6}, {"member": "e⁻ + HfCl4(py) → HfCl4⁺ + pyridine + 2 e⁻ (L = py, pyridine)", "ωB97M-V": 12.44, "PBE0-D3(BJ)": 12.22, "r²SCAN-D4": 12.17, "B2GP-PLYP-D3(BJ)": 12.53}, {"member": "e⁻ + HfCl4(NCMe) → HfCl4⁺ + MeCN + 2 e⁻ (L = NCMe, acetonitrile)", "ωB97M-V": 12.16, "PBE0-D3(BJ)": 11.96, "r²SCAN-D4": 11.93, "B2GP-PLYP-D3(BJ)": 12.22, "CCSD(T)": 12.25}, {"member": "e⁻ + HfCl4(OH2) → HfCl4⁺ + H2O + 2 e⁻ (L = OH2, aqua)", "ωB97M-V": 12.06, "PBE0-D3(BJ)": 11.82, "r²SCAN-D4": 11.82, "B2GP-PLYP-D3(BJ)": 12.05, "CCSD(T)": 12.14}, {"member": "e⁻ + HfCl4(OMe2) → HfCl4⁺ + Me2O + 2 e⁻ (L = OMe2, dimethyl ether)", "ωB97M-V": 12.2, "PBE0-D3(BJ)": 11.92, "r²SCAN-D4": 11.91, "B2GP-PLYP-D3(BJ)": 12.24}, {"member": "e⁻ + HfCl4(thf) → HfCl4⁺ + THF + 2 e⁻ (L = thf, tetrahydrofuran)", "ωB97M-V": 12.42, "PBE0-D3(BJ)": 12.13, "r²SCAN-D4": 12.12, "B2GP-PLYP-D3(BJ)": 12.48}, {"member": "e⁻ + HfCl4(SMe2) → HfCl4⁺ + Me2S + 2 e⁻ (L = SMe2, dimethyl sulfide)", "ωB97M-V": 12.2, "PBE0-D3(BJ)": 12.04, "r²SCAN-D4": 11.96, "B2GP-PLYP-D3(BJ)": 12.31}], "agreement": {"margin": 0.05, "all methods": {"on_each_member's_sign": {"agree": 14, "disagree": 0}, "on_each_pair's_order": {"agree": 76, "disagree": 1, "too_close_to_tell": 14}}, "PBE0-D3(BJ) against ωB97M-V": {"on_each_member's_sign": {"agree": 14, "disagree": 0}, "on_each_pair's_order": {"agree": 77, "disagree": 1, "too_close_to_tell": 13}, "mean_difference": -0.198, "mean_absolute_difference_as_percent_of_the_mean_size": 1.6, "mean_absolute_difference_in_changes_between_members_as_percent_of_their_mean_size": 19.2}, "r²SCAN-D4 against ωB97M-V": {"on_each_member's_sign": {"agree": 14, "disagree": 0}, "on_each_pair's_order": {"agree": 76, "disagree": 0, "too_close_to_tell": 15}, "mean_difference": -0.252, "mean_absolute_difference_as_percent_of_the_mean_size": 2.1, "mean_absolute_difference_in_changes_between_members_as_percent_of_their_mean_size": 13.0}, "B2GP-PLYP-D3(BJ) against ωB97M-V": {"on_each_member's_sign": {"agree": 14, "disagree": 0}, "on_each_pair's_order": {"agree": 78, "disagree": 0, "too_close_to_tell": 13}, "mean_difference": 0.075, "mean_absolute_difference_as_percent_of_the_mean_size": 0.6, "mean_absolute_difference_in_changes_between_members_as_percent_of_their_mean_size": 15.4}, "CCSD(T) against ωB97M-V": {"on_each_member's_sign": {"agree": 7, "disagree": 0}, "on_each_pair's_order": {"agree": 19, "disagree": 0, "too_close_to_tell": 2}, "mean_difference": 0.0857, "mean_absolute_difference_as_percent_of_the_mean_size": 0.7, "mean_absolute_difference_in_changes_between_members_as_percent_of_their_mean_size": 4.8}}}, {"quantity": "the threshold at 0 K of dissociative attachment, with the electron on what remains, in eV", "methods_and_checks": ["A threshold is the least energy that an electron has to bring for the parts at rest, with no barrier or resonance calculated, and a negative one means that the step gives out energy. Single points in PySCF, in a triple-zeta basis with diffuse functions (quadruple zeta for CCSD(T)), on ωB97X-D3(BJ) structures, with a shared spin–orbit shift and, unless the value is vertical, zero-point energy. A member may never have been made. Each ion has the lowest form that any start reached. Other isomers weren't searched for, and may lie lower. Thresholds of attachment aren't checked against measurements."], "members": [{"member": "e⁻ + HfCl4(C2H4) → HfCl4⁻ + C2H4 (L = C2H4, ethylene)", "ωB97M-V": -0.97, "PBE0-D3(BJ)": -0.92, "r²SCAN-D4": -0.95, "B2GP-PLYP-D3(BJ)": -0.84, "CCSD(T)": -0.97}, {"member": "e⁻ + HfCl4(CO) → HfCl4⁻ + CO (L = CO, carbonyl)", "ωB97M-V": -0.95, "PBE0-D3(BJ)": -0.84, "r²SCAN-D4": -0.84, "B2GP-PLYP-D3(BJ)": -0.78, "CCSD(T)": -0.92}, {"member": "e⁻ + HfCl4(PH3) → HfCl4⁻ + PH3 (L = PH3, phosphine)", "ωB97M-V": -0.8, "PBE0-D3(BJ)": -0.67, "r²SCAN-D4": -0.73, "B2GP-PLYP-D3(BJ)": -0.55, "CCSD(T)": -0.74}, {"member": "e⁻ + HfCl4(PMe3) → HfCl4⁻ + PMe3 (L = PMe3, trimethylphosphine)", "ωB97M-V": -0.13, "PBE0-D3(BJ)": 0.01, "r²SCAN-D4": -0.08, "B2GP-PLYP-D3(BJ)": 0.13}, {"member": "e⁻ + HfCl4(AsH3) → HfCl4⁻ + AsH3 (L = AsH3, arsine)", "ωB97M-V": -0.9, "PBE0-D3(BJ)": -0.8, "r²SCAN-D4": -0.87, "B2GP-PLYP-D3(BJ)": -0.64, "CCSD(T)": -0.87}, {"member": "e⁻ + HfCl4(NH3) → HfCl4⁻ + NH3 (L = NH3, ammine)", "ωB97M-V": -0.2, "PBE0-D3(BJ)": -0.17, "r²SCAN-D4": -0.18, "B2GP-PLYP-D3(BJ)": -0.07, "CCSD(T)": -0.16}, {"member": "e⁻ + HfCl4(NHMe2) → HfCl4⁻ + HNMe2 (L = NHMe2, dimethylamine)", "ωB97M-V": -0.02, "PBE0-D3(BJ)": -0.03, "r²SCAN-D4": -0.05, "B2GP-PLYP-D3(BJ)": 0.14}, {"member": "e⁻ + HfCl4(NMe3) → HfCl4⁻ + NMe3 (L = NMe3, trimethylamine)", "ωB97M-V": -0.07, "PBE0-D3(BJ)": -0.1, "r²SCAN-D4": -0.13, "B2GP-PLYP-D3(BJ)": 0.12}, {"member": "e⁻ + HfCl4(py) → HfCl4⁻ + pyridine (L = py, pyridine)", "ωB97M-V": -0.15, "PBE0-D3(BJ)": -0.14, "r²SCAN-D4": -0.15, "B2GP-PLYP-D3(BJ)": 0.05}, {"member": "e⁻ + HfCl4(NCMe) → HfCl4⁻ + MeCN (L = NCMe, acetonitrile)", "ωB97M-V": -0.44, "PBE0-D3(BJ)": -0.4, "r²SCAN-D4": -0.39, "B2GP-PLYP-D3(BJ)": -0.27, "CCSD(T)": -0.4}, {"member": "e⁻ + HfCl4(OH2) → HfCl4⁻ + H2O (L = OH2, aqua)", "ωB97M-V": -0.53, "PBE0-D3(BJ)": -0.53, "r²SCAN-D4": -0.5, "B2GP-PLYP-D3(BJ)": -0.43, "CCSD(T)": -0.51}, {"member": "e⁻ + HfCl4(OMe2) → HfCl4⁻ + Me2O (L = OMe2, dimethyl ether)", "ωB97M-V": -0.39, "PBE0-D3(BJ)": -0.43, "r²SCAN-D4": -0.42, "B2GP-PLYP-D3(BJ)": -0.24}, {"member": "e⁻ + HfCl4(thf) → HfCl4⁻ + THF (L = thf, tetrahydrofuran)", "ωB97M-V": -0.17, "PBE0-D3(BJ)": -0.22, "r²SCAN-D4": -0.2, "B2GP-PLYP-D3(BJ)": 0.0}, {"member": "e⁻ + HfCl4(SMe2) → HfCl4⁻ + Me2S (L = SMe2, dimethyl sulfide)", "ωB97M-V": -0.39, "PBE0-D3(BJ)": -0.32, "r²SCAN-D4": -0.36, "B2GP-PLYP-D3(BJ)": -0.18}], "agreement": {"margin": 0.05, "all methods": {"on_each_member's_sign": {"agree": 9, "disagree": 2, "too_close_to_tell": 3}, "on_each_pair's_order": {"agree": 76, "disagree": 1, "too_close_to_tell": 14}}, "PBE0-D3(BJ) against ωB97M-V": {"on_each_member's_sign": {"agree": 12, "disagree": 0, "too_close_to_tell": 2}, "on_each_pair's_order": {"agree": 77, "disagree": 1, "too_close_to_tell": 13}, "mean_difference": 0.0393, "mean_absolute_difference_as_percent_of_the_mean_size": 13.3, "mean_absolute_difference_in_changes_between_members_as_percent_of_their_mean_size": 19.0}, "r²SCAN-D4 against ωB97M-V": {"on_each_member's_sign": {"agree": 13, "disagree": 0, "too_close_to_tell": 1}, "on_each_pair's_order": {"agree": 76, "disagree": 0, "too_close_to_tell": 15}, "mean_difference": 0.0186, "mean_absolute_difference_as_percent_of_the_mean_size": 9.2, "mean_absolute_difference_in_changes_between_members_as_percent_of_their_mean_size": 13.3}, "B2GP-PLYP-D3(BJ) against ωB97M-V": {"on_each_member's_sign": {"agree": 9, "disagree": 2, "too_close_to_tell": 3}, "on_each_pair's_order": {"agree": 78, "disagree": 0, "too_close_to_tell": 13}, "mean_difference": 0.182, "mean_absolute_difference_as_percent_of_the_mean_size": 41.7, "mean_absolute_difference_in_changes_between_members_as_percent_of_their_mean_size": 14.6}, "CCSD(T) against ωB97M-V": {"on_each_member's_sign": {"agree": 7, "disagree": 0}, "on_each_pair's_order": {"agree": 19, "disagree": 0, "too_close_to_tell": 2}, "mean_difference": 0.0314, "mean_absolute_difference_as_percent_of_the_mean_size": 4.6, "mean_absolute_difference_in_changes_between_members_as_percent_of_their_mean_size": 6.2}}}]}